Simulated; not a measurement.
{"formula": "La12Ga3N4", "space_group": "Im-3m", "property": "relaxed structure and formation energy", "method": {"name": "r²SCAN+rVV10", "program": "dft"}, "notes": ["A learned potential took the relaxation's first steps, and DFT finished it. No distortion of lower symmetry was looked for, except any that an order of spins or orbitals brings, so the crystal may be unstable against one.", "The hull is built from a list of measured and predicted phases of these elements, in the same method. Most of those were relaxed by a learned potential and then loosely by DFT, which in a few left the potential's cell as it was.", "The states at the Fermi level are averaged over about 0.1 eV.", "The formation energy is relative to double hcp La, α-Ga and N₂ molecules.", "Our list of phases has no other structure of this formula, so none was compared."], "values": {"formation_energy_eV_per_atom": -0.864, "energy_above_hull_meV_per_atom": 80, "cohesive_energy_eV_per_atom": 5.02, "band_gap_eV": 0.0, "states_at_fermi_level_per_eV_per_atom": 0.55, "unenhanced_sommerfeld_coefficient_mJ_per_K2_per_mol_of_atoms": 1.28, "density_g_per_cm3": 6.21, "volume_Å3_per_atom": 27.19, "magnetic_order": "none", "dimensions_of_bonding": 3, "is_polar": false, "nearest_neighbours_Å": {"La–N": 2.53, "La–Ga": 3.46}, "neighbours": {"La": "2 N at 2.53 Å (175° apart), 3 Ga (1 at 3.46 and 2 at 3.58 Å) and 8 La (4 at 3.47 and 4 at 3.68 Å)", "Ga": "12 La (4 at 3.46 and 8 at 3.58 Å) [cuboctahedron]", "N": "6 La at 2.53 Å [NLa₆ octahedron, angles 87 to 93°]"}, "lowest_mixture_of_other_formulas": [{"formula": "La3GaN", "space_group": "Imma", "share_of_atoms": 0.789, "formation_energy_eV_per_atom": -0.98, "structure_is_by_analogy": true}, {"formula": "La4N3", "space_group": "R-3m", "share_of_atoms": 0.123, "formation_energy_eV_per_atom": -1.388, "structure_is_from": "OQMD"}, {"formula": "La", "share_of_atoms": 0.088}], "energy_above_that_mixture_meV_per_atom": 80}, "structure": {"cell": {"a": 10.109}, "sites": [["La", "24h", 0, 0.2577, 0.2577], ["Ga", "6b", 0, 0.5, 0.5], ["N", "8c", 0.25, 0.25, 0.25]], "relaxed_in": "r²SCAN+rVV10", "before_relaxation": {"source": "a calculated one from the Alexandria database", "space_group": "Im-3m", "cell": {"a": 10.15}, "sites": [["La", "24h", 0, 0.2551, 0.2551], ["Ga", "6b", 0, 0.5, 0.5], ["N", "8c", 0.25, 0.25, 0.25]]}}, "notes_on_the_results": {"notes": ["No lower state came from starting with parallel or opposed spins."], "on_the_method": {"known_error": "On compounds with a large volume per atom in our tests, it missed measured formation enthalpies by 0.06 eV per atom and volumes by 1.7% on average. Its competing phases and elements may have used any of our builds. Put on one zero, their energies agreed within 0.13 meV per atom in nine of ten, but about one magnetic run in fifty ended in another state."}}, "run_times": {"relaxation_and_ground_state": ["The learned potential PET-MAD, first guess at the structure, which DFT may not use (19 atoms): 8 s on 4 vCPUs (Intel Xeon).", "r²SCAN+rVV10 single point, 2 runs (19 atoms): 20 s (4×4×4 k-mesh, light settings) and 46 s (3×3×3 k-mesh, spin-polarised) on 4 vCPUs (Intel Xeon).", "r²SCAN+rVV10 single point, 10 runs: from 8 s to 56 s (both of those: 19 atoms, 4×4×4 k-mesh, spin-polarised, light settings) on 16 vCPUs, summing to 3.4 min.", "r²SCAN+rVV10 relaxation (19 atoms, 5×5×5 k-mesh, 4 steps): 21 s on 16 vCPUs (Intel Xeon).", "r²SCAN+rVV10 single point with band energies (19 atoms, 5×5×5 k-mesh, bands at 29 k-points): 12 s on 16 vCPUs (AMD EPYC).", "Together these used 68 vCPU-minutes."]}}